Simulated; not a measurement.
{"property": "core-level binding energies and their shifts (XPS)", "surface": "bare Co(0001)", "species": "GaMe3 (trimethylgallium), adsorbed whole. Its Ga is bonded to 3 Co of the surface; 1 of its C is bonded to 1 Co of the surface.", "structure_from": "r²SCAN+rVV10 in our DFT code relaxed it, after a search with a learned potential. It's the lowest structure found in which the adsorbate stays whole, but the search also met a lower product of a reaction. In that functional it lies at -1.22 eV from the clean slab and the free adsorbate.", "series": ["Core levels after adsorption of compounds of Ga on bare Co(0001), changing the ligands", "Core levels after adsorption of the compounds MMe3 on bare Co(0001), changing the central atom M", "Core levels after adsorption of GaMe3 on the close-packed faces of bare metals, changing the metal", "Core levels after adsorption of GaMe3 on the metals, nitrides and oxides that meet in selective deposition, changing the surface"], "slab": "The slab was cut from the bulk crystal, with 4 atomic layers. The lowest 2 are held at the bulk's places. Here its cell has 64 Co, Ga, 3 C and 9 H in all, on 0.84 nm², which makes 1.19 of the added species per nm².", "definition": "A binding energy is the energy that takes one electron out of that atom's core shell, with the other electrons relaxed and the nuclei held, as in the main line of an X-ray photoelectron spectrum (XPS). It counts from the Fermi level. For a shift from a gas, the clean face's work function is added. A shift is this line less the other, so that a positive one is a higher binding energy. Its initial-state part is the change in the depth of the shell's Kohn–Sham level without a hole, and its final-state part is the rest, which is negative where the hole is better screened. Satellites, multiplets and vibrations are left out.", "method": "Plane-wave PAW DFT in VASP 6.6.1, in r²SCAN, RPBE and PBEsol, all on that one structure, with a cutoff of 450 eV, real-space projectors, Gaussian smearing of 0.15 eV, a shifted 3×3 mesh, and the Coulomb kernel cut off across the vacuum. The PAW files are Co, Ga_d, C and H. Each energy is the difference of two self-consistent total energies, with and without the hole (ΔSCF). The hole is spherical and has no spin, and the rest of the core is frozen. The runs are spin-polarised, with a free moment. The electron goes to the Fermi level. Our own classical correction, for a charge and its mirror image with the calculated dipole, takes out the repulsion of the hole's periodic images. Charges are Bader's, from critic2, and count the hole's own. They're only a rough guide to a shift, since a hole makes its atom's basin swell, and the border between two atoms of one element moves easily. So a species' gain of Bader electrons overstates what the hole draws from the slab, most of all where its atom is bonded to the surface. A bond here is a distance within about 0.4 Å of the sum of two covalent radii.", "scale": "The calculation gives only differences, so each functional is made to match one measured line of each element, which no shift depends on: Ga 2p3/2 at 1116.4 eV from the Fermi level in gallium (as given by the X-Ray Data Booklet); C 1s at 290.84 eV in CH4 gas (as given by Wang and Chong, 2025); Co 2p3/2 at 778.06 eV from the Fermi level in CoTe₂ (as given by Shelke et al., 2025).", "known_errors": "Our lab check was on faces of metals, clean and with atoms or small molecules. r²SCAN missed 19 measured shifts of the substrate's own top atoms by 0.07 eV on average, or 20% of their mean size (RPBE by 0.06 eV and PBEsol by 0.06 eV), and by 0.1 at most, and had the right sign in 15 of the 15 of 0.2 eV or more. It missed 34 binding energies by 0.20 eV on average, or 0.05% (RPBE by 0.26 eV and PBEsol by 0.27 eV), and by 0.7 at most. In a change of those from one species or surface to another it missed by 0.29 eV, or 23% of the changes' mean size. That met our own marks. It had no case like this one, with such a species on this sort of substrate, so these values' errors may be larger. The scale of Ga and Co is set in a metallic crystal, and carries over to other materials less well. On such scales r²SCAN's binding energies of gases were off from measurements by -0.1 to +0.1 eV for Sn, -1.2 to -0.3 eV for Ti, -1.1 to -0.3 eV for Cr, +0.3 to +0.4 eV for Fe and +0.2 to +0.9 eV for Co (at most 0.3%), and no other element was tested. A distance between such a line and another element's has that error too, and shifts between like compounds should be surer. On the molecules by which we chose the PAW files, r²SCAN's shifts differed on average from those of all-electron PySCF, whose whole core relaxes, by 0.04 eV for Ga (2%; 4 molecules; 0.29 eV in the final-state part alone), 0.05 eV for C (1%; 10 molecules; 0.03 eV in the final-state part alone) and 0.04 eV for Co (5%; 2 molecules; 0.17 eV in the final-state part alone). In tests on Al, Cu or Ru, a line moved by 0.02 eV on average and 0.07 at most with the holes twice as far apart, at the same coverage (6 holes, in PBEsol); by 0.01 eV on average and 0.02 at most with a finer k-mesh (6 holes, in PBEsol); by 0.04 eV on average and 0.14 at most with a cutoff of 600 eV and exact projectors (6 holes, in r²SCAN). At the top of a tall species the holes' distance moved one by 0.11 eV. No thicker slab of a metal was tested. No shift of a surface species from a free molecule was checked against measurements, and such a one also has the error of the face's vacuum level. The lines are for this coverage, and include the field of the species in the other cells. In three PBEsol tests outside metals, a quarter of the coverage moved a line by 0.14 to 0.37 eV, or 14 to 27% of the species' change to the vacuum level. A line also depends on its structure: bonds 0.02 Å shorter moved one molecule's Hf 4f by 0.22 eV.", "substrate": {"about": "Its own lines are of a hole in a supercell of 36 atoms of the bulk crystal, at the slab's calculated lattice. The scales' crystals have lattices of their own, so even a pure metal's line can differ a little from the one that sets its scale.", "binding_energy_eV": {"Co 2p3/2": {"r²SCAN": 778.42, "RPBE": 778.29, "PBEsol": 778.35}}, "clean_face's_work_function_eV": {"r²SCAN": 5.01, "RPBE": 4.78, "PBEsol": 5.1}, "work_function_with_the_species_in_r²SCAN_eV": 4.58}, "lines": [{"line": "Ga 2p3/2", "atom": "Ga1", "which_is": "Ga in GaMe3, bonded to 3 C, and to 3 Co of the surface", "atoms_like_it_with_itself": 1, "bond_lengths_ang": {"C": [2.0, 2.0, 2.07], "surface Co": [2.57, 2.59, 2.59]}, "height_over_the_clean_face's_outermost_heavy_atom_ang": 2.2, "binding_energy_eV": {"r²SCAN": 1115.7, "RPBE": 1115.72, "PBEsol": 1115.66}, "shifts": [{"from": "free GaMe3's Ga bonded to 3 C", "eV": {"r²SCAN": -2.44, "RPBE": -2.51, "PBEsol": -2.31}, "initial-state_part_in_r²SCAN_eV": 0.55, "final-state_part_in_r²SCAN_eV": -2.99}], "in_r²SCAN": {"bader_charge_without_and_with_the_hole_e": [1.01, 1.06], "species'_gain_of_bader_electrons_with_the_hole": 0.79, "correction_for_the_hole's_images_already_included_eV": -0.02}}, {"line": "C 1s", "atom": "C2", "which_is": "C in GaMe3, bonded to 3 H and Ga, and to Co of the surface", "atoms_like_it_with_itself": 1, "bond_lengths_ang": {"H": [1.09, 1.09, 1.12], "Ga": [2.07], "surface Co": [2.34]}, "height_over_the_clean_face's_outermost_heavy_atom_ang": 2.5, "binding_energy_eV": {"r²SCAN": 282.97, "RPBE": 283.09, "PBEsol": 283.12}, "shifts": [{"from": "free GaMe3's C bonded to 3 H and Ga", "eV": {"r²SCAN": -1.59, "RPBE": -1.68, "PBEsol": -1.45}, "initial-state_part_in_r²SCAN_eV": 1.33, "final-state_part_in_r²SCAN_eV": -2.92}], "in_r²SCAN": {"bader_charge_without_and_with_the_hole_e": [-0.49, -1.24], "species'_gain_of_bader_electrons_with_the_hole": 0.55, "correction_for_the_hole's_images_already_included_eV": -0.04}}, {"line": "C 1s", "atom": "C3", "which_is": "C in GaMe3, bonded to 3 H and Ga", "atoms_like_it_with_itself": 2, "bond_lengths_ang": {"H": [1.09, 1.09, 1.1], "Ga": [2.0]}, "height_over_the_clean_face's_outermost_heavy_atom_ang": 3.0, "binding_energy_eV": {"r²SCAN": 282.85, "RPBE": 282.95, "PBEsol": 282.92}, "shifts": [{"from": "free GaMe3's C bonded to 3 H and Ga", "eV": {"r²SCAN": -1.71, "RPBE": -1.83, "PBEsol": -1.65}, "initial-state_part_in_r²SCAN_eV": 0.74, "final-state_part_in_r²SCAN_eV": -2.45}], "in_r²SCAN": {"bader_charge_without_and_with_the_hole_e": [-0.43, -1.22], "species'_gain_of_bader_electrons_with_the_hole": 0.5, "correction_for_the_hole's_images_already_included_eV": -0.08}}, {"line": "Co 2p3/2", "atom": "Co4", "which_is": "surface Co bonded to 9 Co, and to C and Ga of the species", "atoms_like_it_with_itself": 1, "bond_lengths_ang": {"Co": "2.48 to 2.53", "species C": [2.34], "species Ga": [2.57]}, "height_over_the_clean_face's_outermost_heavy_atom_ang": 0.2, "doubt": "The atom has a moment, so its measured line is split by the hole's spin, and this is only about the mean of those parts.", "binding_energy_eV": {"r²SCAN": 778.29, "RPBE": 778.12, "PBEsol": 778.18}, "shifts": [{"from": "the substrate's own line", "eV": {"r²SCAN": -0.13, "RPBE": -0.17, "PBEsol": -0.17}, "initial-state_part_in_r²SCAN_eV": -0.21, "final-state_part_in_r²SCAN_eV": 0.08}], "in_r²SCAN": {"bader_charge_without_and_with_the_hole_e": [0.08, -0.01], "moment_without_and_with_the_hole_muB": [1.77, 0.48], "correction_for_the_hole's_images_already_included_eV": 0.0}}, {"line": "Co 2p3/2", "atom": "Co5", "which_is": "surface Co bonded to 9 Co, and to Ga of the species", "atoms_like_it_with_itself": 2, "bond_lengths_ang": {"Co": "2.39 to 2.51", "species Ga": [2.59]}, "height_over_the_clean_face's_outermost_heavy_atom_ang": 0.0, "doubt": "The atom has a moment, so its measured line is split by the hole's spin, and this is only about the mean of those parts.", "binding_energy_eV": {"r²SCAN": 778.32, "RPBE": 778.15, "PBEsol": 778.2}, "shifts": [{"from": "the substrate's own line", "eV": {"r²SCAN": -0.09, "RPBE": -0.14, "PBEsol": -0.16}, "initial-state_part_in_r²SCAN_eV": -0.12, "final-state_part_in_r²SCAN_eV": 0.03}], "in_r²SCAN": {"bader_charge_without_and_with_the_hole_e": [-0.02, -0.12], "moment_without_and_with_the_hole_muB": [1.82, 0.49], "correction_for_the_hole's_images_already_included_eV": 0.0}}], "agreement_of_the_functionals": {"shifts_whose_sign_they_agree_on": 4, "shifts_whose_sign_they_disagree_on": 0, "other_shifts_within_0.1_eV_of_zero_in_one_or_more": 1, "their_mean_span": "0.14 eV, or 12% of the shifts' mean size"}, "clean_face's_top_atoms'_binding_energies_in_r²SCAN_eV": ["Co bonded to 9 Co, 0.0 Å deep: 778.28", "Co bonded to 12 Co, 1.9 Å deep: 778.47"], "structure": {"about": "In Å, with z along the outward normal. The atoms with lines are numbered, and the rest of the species and the slab's nearest atoms follow.", "cell_ang": [[9.853, 0.0, 0.0], [-4.927, 8.533, 0.0], [0.0, 0.0, 21.0]], "atoms": ["Ga1 0.00 0.00 0.00", "C2 -1.79 -1.00 0.30", "C3 -0.15 1.83 0.79", "Co4 -1.39 -0.81 -2.00", "Co5 -0.14 1.36 -2.20", "C 1.49 -1.09 0.77", "H 2.47 -0.63 0.64", "H 1.54 -2.12 0.44", "H 1.26 -1.09 1.85", "H -0.30 1.63 1.86", "H -1.00 2.42 0.45", "H 0.76 2.41 0.68", "H -2.37 -0.28 0.87", "H -2.53 -1.48 -0.38", "H -1.46 -1.83 0.93", "Co -2.62 -2.95 -2.24", "Co -3.86 -0.80 -2.24", "Co -0.16 -0.09 -4.10", "Co 1.08 2.05 -4.15", "Co -1.38 2.05 -4.15", "Co 1.09 3.47 -2.24", "Co -1.38 3.48 -2.24", "Co 2.32 1.34 -2.23", "Co -2.62 1.35 -2.23", "Co -0.14 -2.95 -2.23", "Co 1.11 -0.81 -2.19", "Co -1.38 -2.19 -4.11", "Co -2.59 -0.09 -4.11", "Co 2.33 -2.94 -2.24", "Co 3.56 -0.80 -2.24", "Co -0.15 4.19 -4.15", "Co 2.31 -0.08 -4.15", "Co -0.15 5.60 -2.23", "Co 1.08 -2.21 -4.14", "Co -3.85 -2.22 -4.16"]}, "run_times": ["the ground state of a slab in VASP, in PBEsol and then RPBE and then r²SCAN (77 atoms): 5,178 s on 16 vCPUs (Intel Xeon).", "a core hole of a slab in VASP, in PBEsol and then RPBE and then r²SCAN, 5 runs (77 atoms): 4,954 to 6,396 s each on 16 vCPUs (AMD EPYC, Intel Xeon)."]}